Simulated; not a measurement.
{"formula": "NbIBr3Cl", "space_group": "P-1", "property": "orbital make-up of the electronic states", "method": {"name": "r²SCAN+rVV10, with Löwdin's projections of the states", "program": "our DFT code", "known_error": "In our tests on 61 crystals, our DFT code and VASP agreed within 0.05 eV on a centre and 1 point on a share nine times in ten, but another choice of orbitals often changes a share by 10 to 60% of itself, and typically moves a centre by 0.1 eV, or by 0.3 for an early metal's d and 0.7 for a metal's p."}, "notes": ["Our DFT code projects the states on free atoms' orbitals, made orthogonal by Löwdin's method, and our own script averages over energy, so counts and shares are approximate.", "A shell's centre is the mean energy of the middle 80% of its filled states, over all its element's atoms, and its marks are the means around their 10% and 90% points. Its count includes its share of the bonds, so a formally empty shell has one too.", "Energies are from the valence-band top, and states are counted down to −17 eV. A shell may have gaps between its marks, so its centre is a mean and needn't be a level. Weight in a distant band can pull a mark far out, and the centre too.", "The shares of the highest filled and the lowest empty state are means over any states that are degenerate with them. Those within 0.3 eV can differ, since a flatter band nearby can outweigh that state.", "The rest of the states lies in shells that aren't named, such as most elements' outer s, or in no orbital, as between the atoms. Most metals' empty p shells aren't projected on, so their neighbours' counts and shares take in part of that weight.", "These states are calculated without spin–orbit coupling, which would split Br 4p and I 5p.", "The remaining notes are on the crystal's structure and ground state.", "With spin–orbit coupling a gap in r²SCAN+rVV10 is usually too narrow, so it needn't be nearer the real one than the gap without."], "caution": "The crystal's structure or ground state is in some doubt; see the notes after the results.", "structure": {"cell": {"a": 6.475, "b": 7.057, "c": 9.781, "alpha": 107.99, "beta": 91.71, "gamma": 113.83}, "sites": [["Nb", "2i", 0.0988, 0.2171, 0.2164], ["I", "2i", 0.4652, 0.597, 0.3348], ["Br", "2i", 0.0817, 0.8127, 0.5716], ["Br", "2i", 0.1329, 0.6193, 0.8632], ["Br", "2i", 0.2458, 0.179, 0.9557], ["Cl", "2i", 0.2861, 0.0059, 0.2427]], "relaxed_in": "r²SCAN+rVV10", "starting_structure": "a calculated one from the Open Quantum Materials Database"}, "values": {"filled_shells": {"Nb 4d": {"electrons_per_atom": 3.7, "centre_eV": null, "lower_mark_eV": null, "upper_mark_eV": -1.4}, "I 5p": {"electrons_per_atom": 5.0, "centre_eV": -1.32, "lower_mark_eV": -3.1, "upper_mark_eV": -0.1}, "Br 4p": {"electrons_per_atom": 5.2, "centre_eV": -1.94, "lower_mark_eV": -3.7, "upper_mark_eV": -0.4}, "Cl 3p": {"electrons_per_atom": 5.3, "centre_eV": -2.3, "lower_mark_eV": -3.8, "upper_mark_eV": -0.7}}, "shares_within_0.3_eV_of_the_valence_band_top_percent": {"Br 4p": 48, "I 5p": 44, "Cl 3p": 5, "Nb 4d": 3, "the rest": 1}, "shares_within_0.3_eV_of_the_conduction_band_bottom_percent": {"Nb 4d": 68, "Br 4p": 16, "I 5p": 10, "Cl 3p": 3, "the rest": 3}, "shares_of_the_highest_filled_state_percent": {"I 5p": 48, "Br 4p": 46, "Cl 3p": 4, "Nb 4d": 1}, "shares_of_the_lowest_empty_state_percent": {"Nb 4d": 72, "Br 4p": 13, "I 5p": 10, "Cl 3p": 2, "the rest": 3}}, "ground_state": {"method": "r²SCAN+rVV10", "program": "our DFT code", "energy_above_hull_meV_per_atom": 9, "magnetic_order": "none"}, "notes_on_the_results": {"notes": ["Part of Nb 4d lies far down, among the s bands, which pull its lower mark down to −8.8 eV, and can pull its centre too, which comes out at −3.08 eV, so neither is given as a value.", "The remaining notes are on the crystal's structure and ground state.", "In our tests on crystals of molecules, so narrow a gap in r²SCAN+rVV10 was typically 25 to 40% narrower than HSE06's."]}, "run_times": {"this_property": ["Our DFT code, r²SCAN+rVV10 single point with density of states (12 atoms, 60 k-points, 540-point k-mesh for the density of states): 26 s on 16 vCPUs (AMD EPYC)."]}}